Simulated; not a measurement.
{"formula": "Tb2CoGe2", "space_group": "C2/m", "property": "electric field gradients and quadrupole couplings", "method": {"name": "r²SCAN", "program": "our DFT code", "known_error": "In our tests on 74 crystals, none a known magnet or with a U, 83 quadrupole couplings lay typically 10% from the measured ones, but small ones can be far off, and in four salts with nearly degenerate d orbitals Fe's Mössbauer splittings were mostly 1.6 to 3 times too large."}, "notes": ["The gradients are for atoms at rest. Vzz is the tensor's principal value of largest size. A coupling is the size of eQVzz/h, for the isotope's tabulated quadrupole moment Q (Stone, IAEA, INDC(NDS)-0833, 2021). A site's number counts its element's sites in the structure's order.", "The gradients are those of the magnetic state, whose order, uneven filling of the orbitals or slight distortion can give a site a gradient or an asymmetry that the structure's symmetry forbids. Where it makes a site's atoms differ, the largest is given. An NQR line leaves out the hyperfine field of that order, which would split it.", "In our tests on five metals of lanthanides with 4f in the core, each relaxed in both codes, our DFT code's and VASP's gradients at atoms other than the lanthanide and Pt differed by up to a quarter, and small ones and their asymmetries by more.", "Any hyperfine field from the 4f moments of Tb is left out.", "The remaining notes are on the crystal's structure and ground state.", "Tb is calculated as trivalent, with its 4f electrons held in the core, so their moment and levels are left out. Its PAW file is pslibrary's, regenerated with an added f projector that was set by agreement with VASP.", "r²SCAN puts the magnetic metals Cr, Fe and Co too low in energy beside many of their compounds, so one that has been made can seem unstable, most of all where that element is among its competing phases.", "r²SCAN can give a metal moments that are too large, or that the real one lacks, and can choose the wrong order."], "caution": "Some of these results are doubtful; see the notes after them.", "structure": {"cell": {"a": 10.523, "b": 4.168, "c": 10.246, "beta": 117.39}, "sites": [["Tb", "4i", 0.0073, 0, 0.3328], ["Tb", "4i", 0.1902, 0, 0.1156], ["Co", "4i", 0.2755, 0, 0.6608], ["Ge", "4i", 0.34, 0, 0.4392], ["Ge", "4i", 0.4862, 0, 0.1198]], "relaxed_in": "r²SCAN", "starting_structure": "a calculated one from the Materials Project"}, "values": {"sites": {"Tb1": {"Vzz_1e21_V_per_m2": null}, "Tb2": {"Vzz_1e21_V_per_m2": null}, "Co": {"Vzz_1e21_V_per_m2": 2.18, "asymmetry": 0.73, "Vzz_axis": "towards a neighbouring Ge", "isotope": "59Co", "quadrupole_coupling_size_MHz": 22.1, "highest_NQR_line_MHz": 4.47}, "Ge1": {"Vzz_1e21_V_per_m2": 12.3, "asymmetry": 0.35, "isotope": "73Ge", "quadrupole_coupling_size_MHz": 58.2, "highest_NQR_line_MHz": 9.6}, "Ge2": {"Vzz_1e21_V_per_m2": 10.3, "asymmetry": 0.06, "isotope": "73Ge", "quadrupole_coupling_size_MHz": 49.0, "highest_NQR_line_MHz": 8.16}}}, "ground_state": {"method": "r²SCAN", "program": "our DFT code", "energy_above_hull_meV_per_atom": 26, "magnetic_order_without_4f_moments": "antiferromagnetic"}, "notes_on_the_results": {"notes": ["In 10²¹ V/m², Vzz comes out as −6.41 (asymmetry 0.48) at Tb1 and −4.36 (asymmetry 0.42) at Tb2. That isn't given as a value, since the 4f electrons are frozen as a round shell, which leaves out their own gradient.", "By Löwdin's projections, Co's d orbitals hold 7.88 electrons, and dxy + dx²−y² − (dxz + dyz)/2 − dz² is −0.05, with z along the axis of Vzz. These counts move charge from anions to cations, so they compare only between sites with like neighbours, and to about 0.03 electron. A positive imbalance makes Vzz more positive, but uneven p orbitals, which aren't counted, often outweigh it.", "At Ge1 and Ge2, a coarser mesh of k-points may change the gradient by up to a quarter, or by 0.04 × 10²¹ V/m² where it is small.", "The remaining notes are on the crystal's structure and ground state.", "Started from a learned potential's guess instead, DFT relaxes the crystal into another form, with space group C2/m and 19.90 Å³ per atom, which is 9 meV per atom lower, and which the energy above the hull doesn't count.", "Learned potentials relaxed some other structures of this formula and put them higher, and DFT didn't calculate them, so one may still be lower."]}, "run_times": {"this_property": ["Our DFT code, r²SCAN single point with electric field gradients, 2 runs (20 atoms, spin-polarised): 4.0 min (240 k-points) and 12 min (528 k-points) on 16 vCPUs (AMD EPYC).", "Our DFT code, r²SCAN single point (20 atoms, 240 k-points, spin-polarised): 5.4 min on 16 vCPUs (AMD EPYC).", "Together these used 5.6 vCPU-hours."]}}